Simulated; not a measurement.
{"material": "amorphous SiO₂/largely crystalline HfO₂ with an oxide layer of 75% Sn and 25% Nd", "family": "dipole layers between amorphous silica and largely crystalline hafnia", "design": {"dopant": "Sn", "codopant": "Nd", "share": 25}, "added_cations_1e14_per_cm2": {"Nd": 1.81, "Sn": 5.44}, "method": "Learned potentials made this structure. NEP89 quenched the two films, and PET-MAD relaxed them, and then, with every mass set to 25 u, melted the middle of the stack at 5000 K, held it at 3200 K for 4.5 ps, cooled it to 1400 K in 9 ps and then to 100 K, and relaxed it. r²SCAN in our DFT code at 500 eV (PAW, Γ point, dipole correction) then relaxed it for up to 12 steps, towards 0.12 eV/Å. Atoms tagged 0 stayed where the potentials put them, and those tagged 2 moved as one body. The undoped stacks' and crystalline oxides' values were calculated beforehand in our DFT code, with the same PAW files. A threshold shift is the vacuum step of a blank, which is the same stack with a layer of HfO₂, less this stack's. The learned potential is poor for open 4f shells, so it melted La in place of Nd, and only the DFT relaxation tells the two apart. There Nd is trivalent, with its 4f electrons held in the core, so their levels are left out of the gap.", "check_against_measurements": "This method missed its check: for six elements, differences between mean shifts were 0.32 V off, where 0.25 was allowed and predicting no change gives 0.44. That supports a large change's direction, and not its size. The other quantities are unchecked. No measured shift was compared for Nd. No measured shift was compared for Sn.", "limits": "There is no silicon channel, gate metal or fixed charge, and the layer was put at the interface by hand. The potentials have no explicit long-range electrostatics. PET-MAD's energies favour large dipoles more than r²SCAN's do, so it probably exaggerates differences between layers. The slab's free faces can set its gap. The melt's height is fixed by an assumed volume for each oxide, which the added thickness mostly repeats.", "note": "This is one small glass. Its step scatters from glass to glass by 0.6 to 1.2 V, depending on the layer, so only the mean of many is a prediction. A state's shares are as our DFT code divides it among the atoms, and another division would give other shares.", "caution": "Some of these results are doubtful; see the notes after them.", "zero_of_the_shifts": "The blank only adds HfO₂ to HfO₂, which should shift nothing, yet its vacuum step lies 0.26 ± 0.05 V from that of the stack with no layer, for an unknown cause. So the zero of these shifts is unsure by about that much, and those from the blank were mostly more negative than the measured ones. This layer's mean shift is negative from the blank and positive from the stack with no layer, so the calculation doesn't show which way it moves a threshold.", "threshold_shift_of_all_cells_V": {"mean": -0.174, "standard_error": 0.07, "cells": 122, "mean_from_the_stack_with_no_layer": 0.072}, "left_out_of_the_mean_because": "the gap was under 0.2 eV", "r2SCAN": {"vacuum_step_hafnia_less_silica_eV": -1.609, "slab_gap_eV": 0.014, "highest_filled_state_shares": {"Si": 0.04, "O": 0.96, "Hf": 0.0, "Nd": 0.0, "Sn": 0.0}, "lowest_empty_state_shares": {"Si": 0.03, "O": 0.96, "Hf": 0.0, "Nd": 0.0, "Sn": 0.01}, "threshold_shift_V": 0.647, "largest_force_left_eV_per_angstrom": 0.444, "dopants": {"Nd": {"effective_coordination_number": 5.77, "oxygen_bond_angstrom": 2.425, "share_of_its_oxygens_on_Si": 0.33, "share_of_its_oxygens_on_Hf": 0.67}, "Sn": {"effective_coordination_number": 4.45, "oxygen_bond_angstrom": 2.059, "share_of_its_oxygens_on_Si": 0.5, "share_of_its_oxygens_on_Hf": 0.41}}, "Si_O_Si_bridges": 42, "oxygens_on_one_Si": 13, "O_O_bonds": 0}, "structure_from_the_learned_potentials": {"cell_angstrom": [10.5, 10.5, 29.0], "elements": "Si O Si O O Si Si O Si O O O O Si O Si O O O O Si O Si O O Si Si Si O O O O Si O O Si O O O Si O O O Si O Si O O O O O O O Si Si O O O O O O O Si Si Si O Si O O Si O O Hf Hf Hf Hf Hf O O O Hf Hf O Hf Hf O O O O O O Hf O O O O O O Hf Hf O Hf O O O O O O Hf O O O Hf O Hf O Hf Hf O O O O O Hf O Hf O O O O O Hf Hf O Hf Hf O O O O O O O O Nd Sn O O O Nd O O Sn O O O O O O O O Sn O Sn O Sn Sn", "tags": "11110010100100000000010111100001010100101010001010110011000111111111001122212222211122112112121211111212111212122212112122121212122112212111212211111111111111111111111", "positions_angstrom": [[7.245, 4.811, 8.972], [3.782, 10.028, 11.004], [9.129, 5.463, 13.919], [1.807, 0.949, 16.373], [0.617, 8.298, 5.628], [5.634, 7.336, 8.308], [5.743, 4.651, 11.413], [6.863, 6.361, 8.758], [1.22, 10.421, 15.244], [8.092, 10.269, 7.704], [0.619, 5.64, 5.763], [4.62, 6.868, 13.822], [3.835, 1.949, 5.137], [0.667, 4.243, 6.593], [4.625, 6.351, 7.482], [8.202, 0.136, 6.109], [4.425, 3.103, 7.379], [7.179, 9.641, 5.297], [0.771, 4.534, 8.192], [8.822, 2.155, 8.338], [4.677, 1.736, 8.217], [6.059, 4.17, 9.9], [8.435, 2.931, 6.971], [2.143, 8.594, 9.63], [6.718, 3.901, 12.432], [4.495, 6.454, 12.259], [3.245, 1.114, 10.782], [1.352, 7.004, 6.223], [7.817, 1.752, 5.986], [5.42, 7.312, 5.136], [9.778, 3.491, 6.271], [10.312, 9.662, 10.281], [3.579, 0.453, 5.78], [4.517, 1.579, 12.017], [2.006, 3.444, 6.161], [3.564, 8.555, 10.389], [9.753, 10.49, 5.629], [1.272, 7.04, 7.857], [3.452, 7.516, 11.656], [5.799, 8.831, 5.702], [4.846, 8.063, 9.522], [2.869, 7.014, 5.675], [2.2, 1.97, 11.783], [7.788, 0.97, 8.752], [6.238, 1.427, 8.541], [0.658, 9.84, 6.125], [0.232, 3.631, 11.054], [2.009, 0.063, 5.571], [0.286, 6.115, 10.201], [0.725, 9.852, 7.734], [8.088, 0.51, 10.281], [2.013, 0.336, 13.892], [3.978, 0.544, 7.358], [3.627, 3.347, 5.983], [9.848, 4.956, 10.846], [1.914, 0.676, 9.744], [5.976, 8.555, 7.295], [4.214, 4.76, 5.384], [7.401, 4.099, 7.494], [9.347, 5.44, 12.317], [8.598, 4.717, 9.849], [4.007, 1.97, 9.636], [0.693, 2.459, 12.07], [1.374, 5.856, 8.99], [9.32, 0.026, 11.252], [4.201, 4.83, 12.03], [1.137, 9.848, 9.32], [0.734, 2.987, 13.605], [4.566, 9.791, 5.219], [4.319, 6.324, 5.879], [10.098, 1.288, 11.887], [2.848, 5.681, 9.555], [6.833, 4.368, 22.332], [9.421, 2.615, 23.431], [4.17, 9.618, 23.424], [2.491, 4.338, 18.547], [9.423, 9.615, 23.428], [8.274, 0.869, 23.856], [5.424, 6.116, 21.848], [2.703, 6.117, 22.043], [1.587, 4.368, 22.335], [5.155, 6.097, 19.664], [4.109, 7.846, 19.471], [10.335, 2.594, 19.759], [9.42, 6.114, 23.43], [5.464, 4.371, 23.807], [6.158, 3.299, 17.886], [1.295, 4.372, 20.232], [0.214, 7.87, 23.797], [3.773, 2.609, 18.073], [1.161, 2.7, 18.238], [1.587, 7.868, 22.327], [9.376, 0.8, 19.879], [8.273, 4.368, 23.859], [5.982, 6.311, 11.563], [0.214, 4.364, 23.805], [9.3, 4.368, 19.991], [7.363, 0.601, 16.404], [5.689, 9.818, 16.329], [2.5, 0.875, 18.371], [8.825, 2.632, 18.135], [6.836, 7.863, 22.329], [2.602, 4.136, 16.312], [2.7, 2.62, 22.047], [6.606, 1.019, 19.913], [9.114, 9.462, 18.178], [1.408, 8.77, 15.452], [0.176, 2.61, 21.849], [5.154, 2.64, 19.677], [7.954, 6.114, 22.037], [4.102, 5.561, 17.849], [5.421, 2.626, 21.848], [6.837, 0.868, 22.329], [2.7, 9.619, 22.035], [0.093, 9.526, 19.718], [5.463, 0.87, 23.796], [7.985, 0.692, 18.351], [5.098, 9.614, 19.678], [8.274, 7.861, 23.856], [4.598, 10.394, 14.887], [7.949, 2.62, 22.042], [3.024, 7.872, 23.854], [1.273, 7.82, 20.239], [4.171, 2.62, 23.433], [6.593, 9.465, 18.295], [1.584, 0.868, 22.329], [1.35, 0.899, 20.151], [3.023, 0.866, 23.854], [7.103, 8.898, 15.053], [0.172, 9.619, 21.843], [5.464, 7.868, 23.8], [7.927, 7.805, 18.717], [7.844, 4.459, 18.577], [3.023, 4.371, 23.864], [4.172, 6.118, 23.433], [0.051, 6.148, 19.73], [5.423, 9.614, 21.84], [6.553, 7.86, 20.25], [6.64, 6.169, 18.309], [6.599, 4.324, 20.197], [0.179, 6.113, 21.85], [4.028, 0.865, 19.918], [0.214, 0.863, 23.803], [7.946, 9.615, 22.047], [2.82, 7.793, 17.409], [1.001, 7.568, 13.704], [9.299, 7.829, 20.121], [8.698, 4.042, 14.654], [4.882, 2.678, 14.907], [0.535, 3.256, 15.705], [7.382, 1.486, 13.759], [1.378, 5.994, 18.18], [3.797, 1.234, 13.741], [6.101, 4.896, 15.477], [5.172, 7.827, 16.378], [0.053, 5.928, 14.62], [1.493, 9.6, 18.286], [9.087, 6.135, 18.177], [7.992, 6.56, 14.212], [8.816, 9.685, 12.576], [4.008, 4.35, 20.018], [6.81, 3.271, 14.251], [10.112, 0.287, 15.166], [8.3, 10.409, 14.399], [4.111, 10.03, 17.77], [6.233, 6.946, 14.936], [4.627, 3.924, 16.54]]}, "structure_after_r2SCAN": {"cell_angstrom": [10.5, 10.5, 29.0], "elements": "Si O Si O O Si Si O Si O O O O Si O Si O O O O Si O Si O O Si Si Si O O O O Si O O Si O O O Si O O O Si O Si O O O O O O O Si Si O O O O O O O Si Si Si O Si O O Si O O Hf Hf Hf Hf Hf O O O Hf Hf O Hf Hf O O O O O O Hf O O O O O O Hf Hf O Hf O O O O O O Hf O O O Hf O Hf O Hf Hf O O O O O Hf O Hf O O O O O Hf Hf O Hf Hf O O O O O O O O Nd Sn O O O Nd O O Sn O O O O O O O O Sn O Sn O Sn Sn", "tags": "11110010100100000000010111100001010100101010001010110011000111111111001122212222211122112112121211111212111212122212112122121212122112212111212211111111111111111111111", "positions_angstrom": [[7.188, 4.803, 8.946], [3.86, 10.054, 10.896], [8.958, 5.316, 13.903], [1.875, 0.807, 15.781], [0.617, 8.298, 5.628], [5.634, 7.336, 8.308], [5.589, 4.599, 11.299], [6.863, 6.361, 8.758], [0.957, 10.162, 14.92], [8.092, 10.269, 7.704], [0.619, 5.64, 5.763], [4.402, 6.6, 13.809], [3.835, 1.949, 5.137], [0.667, 4.243, 6.593], [4.625, 6.351, 7.482], [8.202, 0.136, 6.109], [4.425, 3.103, 7.379], [7.179, 9.641, 5.297], [0.771, 4.534, 8.192], [8.822, 2.155, 8.338], [4.677, 1.736, 8.217], [5.93, 4.196, 9.776], [8.435, 2.931, 6.971], [2.137, 8.57, 9.646], [6.48, 3.702, 12.262], [4.368, 6.37, 12.211], [3.234, 1.082, 10.71], [1.352, 7.004, 6.223], [7.817, 1.752, 5.986], [5.42, 7.312, 5.136], [9.778, 3.491, 6.271], [10.347, 9.722, 10.29], [3.579, 0.453, 5.78], [3.927, 1.655, 12.189], [2.006, 3.444, 6.161], [3.581, 8.551, 10.379], [9.753, 10.49, 5.629], [1.272, 7.04, 7.857], [3.435, 7.558, 11.661], [5.799, 8.831, 5.702], [4.848, 8.029, 9.531], [2.869, 7.014, 5.675], [1.943, 2.011, 11.257], [7.788, 0.97, 8.752], [6.238, 1.427, 8.541], [0.658, 9.84, 6.125], [0.045, 3.755, 11.335], [2.009, 0.063, 5.571], [0.192, 6.103, 10.204], [0.725, 9.852, 7.734], [8.06, 0.471, 10.266], [1.612, -0.159, 13.433], [3.978, 0.544, 7.358], [3.627, 3.347, 5.983], [9.678, 5.036, 10.903], [2.002, 0.607, 9.58], [5.976, 8.555, 7.295], [4.214, 4.76, 5.384], [7.401, 4.099, 7.494], [9.08, 5.61, 12.304], [8.508, 4.678, 9.871], [4.082, 1.971, 9.677], [0.598, 2.433, 12.046], [1.286, 5.868, 8.999], [9.271, -0.004, 11.247], [4.013, 4.796, 11.805], [1.12, 9.786, 9.291], [1.172, 2.645, 13.554], [4.566, 9.791, 5.219], [4.319, 6.324, 5.879], [9.957, 1.317, 11.905], [2.772, 5.754, 9.581], [6.674, 4.267, 21.941], [9.262, 2.514, 23.04], [4.011, 9.516, 23.032], [2.329, 4.242, 18.204], [9.264, 9.514, 23.037], [8.115, 0.767, 23.465], [5.265, 6.015, 21.457], [2.544, 6.016, 21.652], [1.428, 4.267, 21.944], [5.016, 5.995, 19.291], [3.943, 7.74, 19.147], [10.164, 2.494, 19.375], [9.261, 6.013, 23.039], [5.305, 4.27, 23.416], [5.992, 3.164, 17.553], [1.112, 4.237, 19.835], [0.055, 7.769, 23.406], [3.593, 2.501, 17.743], [0.983, 2.57, 17.806], [1.428, 7.767, 21.936], [9.195, 0.712, 19.498], [8.114, 4.267, 23.468], [5.9, 6.228, 11.613], [0.054, 4.262, 23.414], [9.123, 4.256, 19.605], [7.124, 0.528, 16.027], [5.421, 9.721, 15.99], [2.365, 0.773, 18.057], [8.693, 2.541, 17.707], [6.677, 7.762, 21.938], [2.424, 4.025, 15.989], [2.541, 2.519, 21.656], [6.443, 0.926, 19.558], [8.922, 9.379, 17.787], [1.133, 8.536, 15.269], [0.016, 2.509, 21.458], [4.99, 2.539, 19.34], [7.795, 6.013, 21.646], [3.929, 5.466, 17.495], [5.262, 2.525, 21.456], [6.678, 0.767, 21.938], [2.541, 9.518, 21.644], [-0.098, 9.433, 19.322], [5.304, 0.768, 23.405], [7.801, 0.606, 17.994], [4.942, 9.504, 19.329], [8.115, 7.76, 23.465], [4.313, 10.228, 14.526], [7.79, 2.518, 21.651], [2.864, 7.77, 23.463], [1.115, 7.737, 19.798], [4.012, 2.518, 23.042], [6.417, 9.394, 17.926], [1.425, 0.766, 21.938], [1.184, 0.819, 19.766], [2.864, 0.765, 23.463], [6.856, 8.748, 14.776], [0.013, 9.518, 21.452], [5.305, 7.767, 23.409], [7.762, 7.707, 18.306], [7.676, 4.354, 18.19], [2.864, 4.27, 23.473], [4.013, 6.017, 23.042], [-0.136, 6.047, 19.347], [5.264, 9.512, 21.449], [6.4, 7.739, 19.842], [6.47, 6.07, 17.87], [6.436, 4.247, 19.806], [0.02, 6.012, 21.459], [3.854, 0.757, 19.571], [0.055, 0.762, 23.412], [7.787, 9.514, 21.656], [2.628, 7.705, 17.204], [0.895, 7.278, 13.561], [9.129, 7.734, 19.711], [8.559, 3.782, 14.375], [4.658, 2.442, 14.763], [0.346, 3.222, 15.537], [7.284, 1.308, 13.39], [1.207, 5.886, 17.812], [3.134, 1.145, 13.919], [5.941, 4.68, 15.193], [4.921, 7.744, 16.164], [-0.038, 5.55, 14.534], [1.267, 9.576, 17.853], [8.928, 6.023, 17.801], [7.956, 6.396, 14.517], [8.833, 9.561, 12.507], [3.844, 4.254, 19.658], [6.593, 2.991, 14.044], [9.908, 0.19, 15.097], [8.111, 10.276, 14.263], [3.906, 9.916, 17.45], [6.067, 6.764, 14.859], [4.443, 3.808, 16.25]]}, "notes_on_the_results": {"known_limit": "Where our DFT code holds a lanthanide's 4f shell in the core, it uses pslibrary's PAW files with an added f projector. That projector was set by agreement with VASP, so a repeat in VASP isn't wholly independent. "}, "run_times": ["melt and quench of 2 cells with the learned potential PET-MAD, 64 runs (167 atoms): 2,183 to 5,127 s each on 4 vCPUs (AMD EPYC, Intel Xeon).", "r²SCAN relaxation in our DFT code, 128 runs (167 atoms): 126 to 1,354 s each on 16 vCPUs (AMD EPYC, Intel Xeon).", "HSE06 single point in our DFT code, 3 runs (167 atoms): 932 to 1,155 s each on 16 vCPUs (Intel Xeon)."]}